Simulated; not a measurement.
{"subject": "A step of wet etching: the Si–N bond of Si(NH₂)₂F–NHSiH₃, attacked in water by HF with acetic acid, with 3 further water molecules", "context": "The cluster is a free molecule that stands for one site of silicon nitride, with no lattice to hold it. The etchant is met in HF diluted with acetic acid. Clusters and etchants are crossed systematically, so this needn't be a workable etch, and one step's rate isn't a film's etch rate.", "cluster_smiles": "N[Si:1](N)(F)[NH:2][SiH3]", "etchant_smiles": "[FH:3].CC(O)=O", "numbered_atoms": "1 is the centre, 2 leaves it, and 3 or an atom like it attacks. Protons on N, O, S and halogens are free to move, so the names are of the starting forms.", "total_charge": 0, "method": {"search": "A learned potential (OrbMol-v2), with a correction for the solvent that we fitted to DFT, searched at random for the complexes, intermediates and saddles, with protons passing directly or by way of the other molecules. It kept only paths on which the named etchant breaks the named bond, though a water may bind the centre too, and which leave the cluster's other bonds whole. So an attack by another of the molecules, on another bond or on a capping group may be faster. Most of that search ran on a quicker network that we taught to copy the potential, which then refined the lowest. All structures are closed shells, so no path by way of radicals, or of the solid's own electrons and holes, was searched.", "structures_and_vibrations": "B3LYP-D4 in PySCF, in a C-PCM continuum of water with SMD's radii (but at least 2 Å for metals), then converged the lowest candidates, followed each saddle downhill to both its ends by relaxations in short steps, and gave the vibrations, by differences of its forces. Its basis is def2-SVP on H to F, and def2-TZVP on heavier atoms without the main groups' f functions, with diffuse functions on N, chalcogens and halogens. Every structure, vibration and energy here is from DFT or beyond. ", "energies": "Final energies are single points by PySCF, in the def2-TZVPD basis with density fitting, in SMD's continuum of water at 25 °C, with SMD18's radii for Br and I and at least 2 Å for each metal. Elements past Kr have def2's scalar-relativistic core potentials, and there is no other relativity, no spin–orbit coupling and no counterpoise correction. The second continuum is C-PCM, with 1.2 times the van der Waals radii (1.32 Å for H, and at least 2.4 Å for metals) and no surface tensions. The values in a vacuum are on the same structures. There most ions with two or more negative charges don't bind their last electrons, which only the basis holds in. CCSD(T) is a composite estimate of its basis limit in a vacuum, with ωB97M-V's solvation energy added: Hartree–Fock in quadruple zeta, MP2's correlation extrapolated from triple and quadruple zeta (both by PySCF), and Psi4's DLPNO-CCSD(T) less its local MP2 in triple zeta, with its normal cut-offs, but for a tight one on pairs and looser ones on triples. The bases are jun-cc-pV(n+d)Z for H, B to F and Al to Cl, cc-pwCVnZ for the d block, and aug-cc-pwCVnZ less its highest diffuse shell for the heavier p block, with core potentials from Cu on. The d block's outer cores and the heavier p block's d shells are correlated, and other cores are frozen. On 14 small reactions of ours, the local approximation was 0.014 eV (0.6% of their mean size) from canonical CCSD(T) on average, and at most 0.04 eV (3%), and bound every complex a little too weakly.", "charges_and_bond_orders": "Charges, Wiberg's bond orders (both in intrinsic atomic orbitals) and frontier levels are ωB97M-V's in SMD. Atoms are numbered by their lines in that point's own structure, and angles are in degrees.", "free_energies": "A free energy adds to each method's energy the zero-point and thermal terms of a rigid rotor and harmonic oscillator, with Grimme's free-rotor entropy for soft modes, at 1 mol/L. Each state is the lowest arrangement that was found for it, with no symmetry number or entropy of conformers, so values are for one bond. Changes of conformer and of hydrogen bonds, the moves of protons away from an intermediate's centre or within the reactants' and products' complexes, and a metal's uptake of water are all taken to be fast.", "barriers_and_rates": "The barrier is the largest rise in free energy along the path, from the separate reactants, their complex, or any intermediate that is reached before that rise's top. B3LYP-D4, with estimated thermal terms, judges which minima off the path are so reached. But where such a minimum seemed deep enough to raise the barrier, and its way in lay within about 30 kJ/mol of that top, ωB97M-V at 25 °C settles it for all methods. Every method's barrier is along the path that is lowest by ωB97M-V, which needn't be its own lowest. Rates are Eyring's, with no tunnelling or recrossing. The continuum is that of pure water at 25 °C at every temperature, which is a rough stand-in for a hot or concentrated bath, and its own entropy is counted in the energy. Bringing molecules together costs a gas's entropy here, so a barrier from the separate reactants probably grows too fast with temperature, by roughly 15 kJ/mol in 100 K, and these rates give no reliable activation energy."}, "known_errors": "These calculations missed their check against measurements, in every method. On 31 measured rates of molecules in water, ωB97M-V's barriers are 13 kJ/mol (17%) off on average, which is over a hundredfold in rate. It orders 49 of 53 clearly different pairs of molecules' rates rightly, but its differences are about as far off as the measured ones are large. Against 19 etch rates of Si, Ge and their compounds, each taken as one site's barrier, it's 27 kJ/mol (30%) off, and orders only 16 of 21 clear pairs rightly, so it doesn't predict selectivities. Its 22 activation energies are 30 kJ/mol (51%) too low on average. No molecule tested an oxidation, fluoride's attack on Si, or any bond of Si or Ge but Si–O, and nothing tested HfO₂, ZrO₂, a low-k film or any III–V compound but AlN. For Si–N bonds, ωB97M-V's barriers are 38 kJ/mol (40%) too low on average against six etch rates of silicon nitride, and they wrongly make it faster than silica in dilute HF. In our own tests, three new searches in place of the one, with an earlier and less thorough way of following them up, moved 102 barriers by 4 kJ/mol (6%) on average, 13 of them by over 10, and by at most 26. Converging and vibrating the structures again in a triple-zeta basis on every atom moved 21 smaller cases' barriers by 1.2 kJ/mol (1.4%) on average, and by at most 4. The forces leave out the grid's response. Adding it, on a finer grid, moved 34 structures' free energies by 0.3 kJ/mol on average (0.4% of a typical barrier), and by at most 3.", "separate_reactants": {"about": "The zero of every level is the cluster alone at 1 mol/L, and the etchant together with its waters at 1 mol/L, each in the continuum. That leaves out the coming together of C₂H₄O₂ and HF from a dilute bath, whose free energy is +5 kJ/mol by ωB97M-V at 1 mol/L, from three waters round each.", "cluster": {"centre": "Si2", "centre's_charge": 1.85, "centre's_neighbours": [{"atoms": "Si2–N5", "group": "NH(Si), which leaves", "length_ang": 1.715, "bond_order": 0.76, "charge": -1.21, "hydrogen_bonds_accepted": 0}, {"atoms": "Si2–N1", "group": "NH₂", "length_ang": 1.704, "bond_order": 0.82, "charge": -1.06, "hydrogen_bonds_accepted": 0, "angle_from_the_leaving_atom": 121}, {"atoms": "Si2–N3", "group": "NH₂", "length_ang": 1.691, "bond_order": 0.86, "charge": -1.05, "hydrogen_bonds_accepted": 0, "angle_from_the_leaving_atom": 106}, {"atoms": "Si2–F4", "group": "F", "length_ang": 1.635, "bond_order": 0.59, "charge": -0.6, "hydrogen_bonds_accepted": 0, "angle_from_the_leaving_atom": 104}], "highest_filled_eV": -9.524, "lowest_empty_eV": 0.815}, "etchant_with_its_waters": {"molecules": "C₂H₄O₂ + HF + 3 H₂O", "highest_filled_eV": -10.749}}, "mechanism": "associative: the centre takes a new group, and the bond breaks afterwards", "lowest_path_found": [{"point": "the reactants' complex", "molecules": "Si₂H₉N₃F⁺ + C₂H₄O₂ + F⁻ + 3 H₂O", "free_energy_at_25_C_kJ_per_mol": {"ωB97M-V": 8.2, "PBE0-D3(BJ)": 0.8, "r²SCAN-D4": 1.3, "LC-ωPBE-D3(BJ)": 4.0, "ωB97M-V in C-PCM": 14.3}, "energy_without_thermal_terms_by_ωB97M-V_kJ_per_mol": -59.1, "centre": "Si2", "centre's_charge": 1.88, "centre's_neighbours": [{"atoms": "Si2–N5", "group": "NH(Si), which leaves", "length_ang": 1.68, "bond_order": 0.87, "charge": -1.2, "hydrogen_bonds_accepted": 0}, {"atoms": "Si2–N1", "group": "NH₂", "length_ang": 1.675, "bond_order": 0.9, "charge": -1.05, "hydrogen_bonds_accepted": 0, "angle_from_the_leaving_atom": 115}, {"atoms": "Si2–N3", "group": "NH₃", "length_ang": 1.812, "bond_order": 0.58, "charge": -0.82, "hydrogen_bonds_accepted": 0, "angle_from_the_leaving_atom": 106}, {"atoms": "Si2–F4", "group": "F", "length_ang": 1.616, "bond_order": 0.62, "charge": -0.58, "hydrogen_bonds_accepted": 0, "angle_from_the_leaving_atom": 115}], "imaginary_modes_counted_as_real_per_cm": ["42i"]}, {"point": "saddle 1", "what": "Between the two ends of its descents, Si2–F7 forms.", "unstable_mode_per_cm": "40i", "that_mode_mostly_changes": ["Si2–F7"], "free_energy_at_25_C_kJ_per_mol": {"ωB97M-V": 5.8, "PBE0-D3(BJ)": 9.3, "r²SCAN-D4": 3.6, "LC-ωPBE-D3(BJ)": 5.9, "ωB97M-V in C-PCM": 13.4}, "energy_without_thermal_terms_by_ωB97M-V_kJ_per_mol": -53.9, "note": "By ωB97M-V, with the thermal terms, it lies under a neighbouring minimum, and so is no barrier from that side.", "centre": "Si2", "centre's_charge": 1.87, "centre's_neighbours": [{"atoms": "Si2–N5", "group": "NH(Si), which leaves", "length_ang": 1.691, "bond_order": 0.82, "charge": -1.2, "hydrogen_bonds_accepted": 0}, {"atoms": "Si2–N1", "group": "NH₃", "length_ang": 1.824, "bond_order": 0.57, "charge": -0.8, "hydrogen_bonds_accepted": 0, "angle_from_the_leaving_atom": 110}, {"atoms": "Si2–N3", "group": "NH₂", "length_ang": 1.675, "bond_order": 0.9, "charge": -1.04, "hydrogen_bonds_accepted": 0, "angle_from_the_leaving_atom": 122}, {"atoms": "Si2–F4", "group": "F", "length_ang": 1.636, "bond_order": 0.59, "charge": -0.6, "hydrogen_bonds_accepted": 0, "angle_from_the_leaving_atom": 106}, {"atoms": "Si2–F7", "group": "F", "length_ang": 2.529, "bond_order": 0.1, "charge": -0.65, "hydrogen_bonds_accepted": 2, "angle_from_the_leaving_atom": 83}]}, {"point": "intermediate 1", "what": "an adduct", "molecules": "Si₂H₉N₃F₂ + C₂H₄O₂ + 3 H₂O", "free_energy_at_25_C_kJ_per_mol": {"ωB97M-V": -52.5, "PBE0-D3(BJ)": -50.5, "r²SCAN-D4": -56.0, "LC-ωPBE-D3(BJ)": -52.5, "ωB97M-V in C-PCM": -48.3}, "energy_without_thermal_terms_by_ωB97M-V_kJ_per_mol": -131.3, "centre": "Si2", "centre's_charge": 1.86, "centre's_neighbours": [{"atoms": "Si2–N5", "group": "NH(Si), which leaves", "length_ang": 1.724, "bond_order": 0.77, "charge": -1.19, "hydrogen_bonds_accepted": 0}, {"atoms": "Si2–N1", "group": "NH₂", "length_ang": 1.735, "bond_order": 0.76, "charge": -1.02, "hydrogen_bonds_accepted": 1, "angle_from_the_leaving_atom": 123}, {"atoms": "Si2–N3", "group": "NH₃", "length_ang": 1.973, "bond_order": 0.43, "charge": -0.78, "hydrogen_bonds_accepted": 0, "angle_from_the_leaving_atom": 91}, {"atoms": "Si2–F4", "group": "F", "length_ang": 1.708, "bond_order": 0.49, "charge": -0.63, "hydrogen_bonds_accepted": 0, "angle_from_the_leaving_atom": 91}, {"atoms": "Si2–F7", "group": "F", "length_ang": 1.654, "bond_order": 0.57, "charge": -0.61, "hydrogen_bonds_accepted": 0, "angle_from_the_leaving_atom": 118}]}, {"point": "saddle 2", "what": "Between the two ends of its descents, H32 moves from O10 to N1.", "unstable_mode_per_cm": "780i", "that_mode_mostly_changes": ["N1–H32", "O10–H32"], "free_energy_at_25_C_kJ_per_mol": {"ωB97M-V": -53.0, "PBE0-D3(BJ)": -55.7, "r²SCAN-D4": -62.5, "LC-ωPBE-D3(BJ)": -56.5, "ωB97M-V in C-PCM": -49.1}, "energy_without_thermal_terms_by_ωB97M-V_kJ_per_mol": -114.5, "note": "By ωB97M-V, with the thermal terms, it lies under a neighbouring minimum, and so is no barrier from that side.", "centre": "Si2", "centre's_charge": 1.88, "centre's_neighbours": [{"atoms": "Si2–N5", "group": "NH(Si), which leaves", "length_ang": 1.718, "bond_order": 0.79, "charge": -1.19, "hydrogen_bonds_accepted": 0}, {"atoms": "Si2–N1", "group": "NH₂", "length_ang": 1.774, "bond_order": 0.67, "charge": -0.94, "hydrogen_bonds_accepted": 1, "angle_from_the_leaving_atom": 121}, {"atoms": "Si2–N3", "group": "NH₃", "length_ang": 1.958, "bond_order": 0.45, "charge": -0.78, "hydrogen_bonds_accepted": 0, "angle_from_the_leaving_atom": 91}, {"atoms": "Si2–F4", "group": "F", "length_ang": 1.644, "bond_order": 0.59, "charge": -0.6, "hydrogen_bonds_accepted": 0, "angle_from_the_leaving_atom": 121}, {"atoms": "Si2–F7", "group": "F", "length_ang": 1.702, "bond_order": 0.5, "charge": -0.63, "hydrogen_bonds_accepted": 0, "angle_from_the_leaving_atom": 92}], "other_changing_bonds": [{"atoms": "N1–H32", "length_ang": 1.367, "bond_order": 0.36}, {"atoms": "O10–H32", "length_ang": 1.164, "bond_order": 0.47}]}, {"point": "intermediate 2", "what": "an adduct", "molecules": "Si₂H₁₀N₃F₂⁺ + C₂H₃O₂⁻ + 3 H₂O", "free_energy_at_25_C_kJ_per_mol": {"ωB97M-V": -53.3, "PBE0-D3(BJ)": -57.1, "r²SCAN-D4": -60.2, "LC-ωPBE-D3(BJ)": -56.0, "ωB97M-V in C-PCM": -46.2}, "energy_without_thermal_terms_by_ωB97M-V_kJ_per_mol": -129.9, "centre": "Si2", "centre's_charge": 1.9, "centre's_neighbours": [{"atoms": "Si2–N5", "group": "NH(Si), which leaves", "length_ang": 1.708, "bond_order": 0.82, "charge": -1.18, "hydrogen_bonds_accepted": 0}, {"atoms": "Si2–N1", "group": "NH₃", "length_ang": 1.834, "bond_order": 0.56, "charge": -0.82, "hydrogen_bonds_accepted": 0, "angle_from_the_leaving_atom": 121}, {"atoms": "Si2–N3", "group": "NH₃", "length_ang": 1.925, "bond_order": 0.48, "charge": -0.79, "hydrogen_bonds_accepted": 0, "angle_from_the_leaving_atom": 92}, {"atoms": "Si2–F4", "group": "F", "length_ang": 1.638, "bond_order": 0.6, "charge": -0.59, "hydrogen_bonds_accepted": 0, "angle_from_the_leaving_atom": 126}, {"atoms": "Si2–F7", "group": "F", "length_ang": 1.694, "bond_order": 0.51, "charge": -0.63, "hydrogen_bonds_accepted": 0, "angle_from_the_leaving_atom": 92}]}, {"point": "saddle 3", "what": "Between the two ends of its descents, Si2–O13 forms.", "unstable_mode_per_cm": "91i", "that_mode_mostly_changes": ["Si2–O13"], "free_energy_at_25_C_kJ_per_mol": {"ωB97M-V": -35.6, "PBE0-D3(BJ)": -31.2, "r²SCAN-D4": -41.0, "LC-ωPBE-D3(BJ)": -33.8, "ωB97M-V in C-PCM": -28.9}, "energy_without_thermal_terms_by_ωB97M-V_kJ_per_mol": -117.5, "centre": "Si2", "centre's_charge": 1.9, "centre's_neighbours": [{"atoms": "Si2–N5", "group": "NH(Si), which leaves", "length_ang": 1.709, "bond_order": 0.78, "charge": -1.2, "hydrogen_bonds_accepted": 0}, {"atoms": "Si2–N1", "group": "NH₃", "length_ang": 1.872, "bond_order": 0.54, "charge": -0.77, "hydrogen_bonds_accepted": 0, "angle_from_the_leaving_atom": 109}, {"atoms": "Si2–N3", "group": "NH₃", "length_ang": 1.888, "bond_order": 0.51, "charge": -0.77, "hydrogen_bonds_accepted": 0, "angle_from_the_leaving_atom": 108}, {"atoms": "Si2–F4", "group": "F", "length_ang": 1.674, "bond_order": 0.53, "charge": -0.62, "hydrogen_bonds_accepted": 0, "angle_from_the_leaving_atom": 98}, {"atoms": "Si2–F7", "group": "F", "length_ang": 1.67, "bond_order": 0.54, "charge": -0.63, "hydrogen_bonds_accepted": 0, "angle_from_the_leaving_atom": 100}, {"atoms": "Si2–O13", "group": "OH₂", "length_ang": 2.905, "bond_order": 0.07, "charge": -0.82, "hydrogen_bonds_accepted": 0, "angle_from_the_leaving_atom": 175}]}, {"point": "intermediate 3", "what": "an adduct", "molecules": "Si₂H₁₂N₃OF₂⁺ + C₂H₃O₂⁻ + 2 H₂O", "free_energy_at_25_C_kJ_per_mol": {"ωB97M-V": -76.0, "PBE0-D3(BJ)": -72.1, "r²SCAN-D4": -83.9, "LC-ωPBE-D3(BJ)": -78.0, "ωB97M-V in C-PCM": -70.3}, "energy_without_thermal_terms_by_ωB97M-V_kJ_per_mol": -158.1, "centre": "Si2", "centre's_charge": 1.85, "centre's_neighbours": [{"atoms": "Si2–N5", "group": "NH(Si), which leaves", "length_ang": 1.773, "bond_order": 0.67, "charge": -1.2, "hydrogen_bonds_accepted": 0}, {"atoms": "Si2–N1", "group": "NH₃", "length_ang": 1.932, "bond_order": 0.47, "charge": -0.77, "hydrogen_bonds_accepted": 0, "angle_from_the_leaving_atom": 95}, {"atoms": "Si2–N3", "group": "NH₃", "length_ang": 1.953, "bond_order": 0.45, "charge": -0.75, "hydrogen_bonds_accepted": 0, "angle_from_the_leaving_atom": 93}, {"atoms": "Si2–F4", "group": "F", "length_ang": 1.691, "bond_order": 0.51, "charge": -0.65, "hydrogen_bonds_accepted": 0, "angle_from_the_leaving_atom": 94}, {"atoms": "Si2–F7", "group": "F", "length_ang": 1.693, "bond_order": 0.49, "charge": -0.64, "hydrogen_bonds_accepted": 0, "angle_from_the_leaving_atom": 92}, {"atoms": "Si2–O13", "group": "OH₂", "length_ang": 1.856, "bond_order": 0.44, "charge": -0.73, "hydrogen_bonds_accepted": 0, "angle_from_the_leaving_atom": 178}]}, {"point": "saddle 4", "what": "Between the two ends of its descents, H27 moves from O13 to O10.", "unstable_mode_per_cm": "689i", "that_mode_mostly_changes": ["O13–H27", "O10–H27"], "free_energy_at_25_C_kJ_per_mol": {"ωB97M-V": -84.8, "PBE0-D3(BJ)": -79.8, "r²SCAN-D4": -94.5, "LC-ωPBE-D3(BJ)": -87.5, "ωB97M-V in C-PCM": -77.9}, "energy_without_thermal_terms_by_ωB97M-V_kJ_per_mol": -155.4, "note": "By ωB97M-V, with the thermal terms, it lies under a neighbouring minimum, and so is no barrier from that side.", "centre": "Si2", "centre's_charge": 1.85, "centre's_neighbours": [{"atoms": "Si2–N5", "group": "NH(Si), which leaves", "length_ang": 1.782, "bond_order": 0.66, "charge": -1.2, "hydrogen_bonds_accepted": 0}, {"atoms": "Si2–N1", "group": "NH₃", "length_ang": 1.953, "bond_order": 0.45, "charge": -0.75, "hydrogen_bonds_accepted": 0, "angle_from_the_leaving_atom": 93}, {"atoms": "Si2–N3", "group": "NH₃", "length_ang": 1.957, "bond_order": 0.44, "charge": -0.75, "hydrogen_bonds_accepted": 0, "angle_from_the_leaving_atom": 92}, {"atoms": "Si2–F4", "group": "F", "length_ang": 1.707, "bond_order": 0.48, "charge": -0.64, "hydrogen_bonds_accepted": 0, "angle_from_the_leaving_atom": 90}, {"atoms": "Si2–F7", "group": "F", "length_ang": 1.693, "bond_order": 0.5, "charge": -0.65, "hydrogen_bonds_accepted": 0, "angle_from_the_leaving_atom": 93}, {"atoms": "Si2–O13", "group": "OH", "length_ang": 1.807, "bond_order": 0.5, "charge": -0.8, "hydrogen_bonds_accepted": 1, "angle_from_the_leaving_atom": 178}], "other_changing_bonds": [{"atoms": "O10–H27", "length_ang": 1.209, "bond_order": 0.42}, {"atoms": "O13–H27", "length_ang": 1.21, "bond_order": 0.41}], "other_imaginary_modes_counted_as_real_per_cm": ["22i"]}, {"point": "intermediate 4", "what": "an adduct", "molecules": "Si₂H₁₁N₃OF₂ + C₂H₄O₂ + 2 H₂O", "free_energy_at_25_C_kJ_per_mol": {"ωB97M-V": -82.2, "PBE0-D3(BJ)": -77.7, "r²SCAN-D4": -88.3, "LC-ωPBE-D3(BJ)": -85.6, "ωB97M-V in C-PCM": -75.2}, "energy_without_thermal_terms_by_ωB97M-V_kJ_per_mol": -168.6, "centre": "Si2", "centre's_charge": 1.84, "centre's_neighbours": [{"atoms": "Si2–N5", "group": "NH(Si), which leaves", "length_ang": 1.836, "bond_order": 0.59, "charge": -1.14, "hydrogen_bonds_accepted": 1}, {"atoms": "Si2–N1", "group": "NH₃", "length_ang": 1.952, "bond_order": 0.46, "charge": -0.76, "hydrogen_bonds_accepted": 0, "angle_from_the_leaving_atom": 92}, {"atoms": "Si2–N3", "group": "NH₃", "length_ang": 1.938, "bond_order": 0.46, "charge": -0.76, "hydrogen_bonds_accepted": 0, "angle_from_the_leaving_atom": 92}, {"atoms": "Si2–F4", "group": "F", "length_ang": 1.721, "bond_order": 0.49, "charge": -0.65, "hydrogen_bonds_accepted": 0, "angle_from_the_leaving_atom": 179}, {"atoms": "Si2–F7", "group": "F", "length_ang": 1.726, "bond_order": 0.48, "charge": -0.64, "hydrogen_bonds_accepted": 0, "angle_from_the_leaving_atom": 91}, {"atoms": "Si2–O13", "group": "OH", "length_ang": 1.741, "bond_order": 0.58, "charge": -0.9, "hydrogen_bonds_accepted": 1, "angle_from_the_leaving_atom": 91}]}, {"point": "saddle 5", "what": "Between the two ends of its descents, H15 moves from O11 to N5.", "unstable_mode_per_cm": "663i", "that_mode_mostly_changes": ["N5–H15", "O11–H15"], "free_energy_at_25_C_kJ_per_mol": {"ωB97M-V": -82.2, "PBE0-D3(BJ)": -80.6, "r²SCAN-D4": -93.1, "LC-ωPBE-D3(BJ)": -87.7, "ωB97M-V in C-PCM": -73.4}, "energy_without_thermal_terms_by_ωB97M-V_kJ_per_mol": -164.3, "centre": "Si2", "centre's_charge": 1.84, "centre's_neighbours": [{"atoms": "Si2–N5", "group": "NH(Si), which leaves", "length_ang": 1.859, "bond_order": 0.56, "charge": -1.1, "hydrogen_bonds_accepted": 1}, {"atoms": "Si2–N1", "group": "NH₃", "length_ang": 1.97, "bond_order": 0.44, "charge": -0.75, "hydrogen_bonds_accepted": 0, "angle_from_the_leaving_atom": 92}, {"atoms": "Si2–N3", "group": "NH₃", "length_ang": 1.925, "bond_order": 0.48, "charge": -0.76, "hydrogen_bonds_accepted": 0, "angle_from_the_leaving_atom": 94}, {"atoms": "Si2–F4", "group": "F", "length_ang": 1.713, "bond_order": 0.5, "charge": -0.65, "hydrogen_bonds_accepted": 0, "angle_from_the_leaving_atom": 178}, {"atoms": "Si2–F7", "group": "F", "length_ang": 1.717, "bond_order": 0.48, "charge": -0.64, "hydrogen_bonds_accepted": 0, "angle_from_the_leaving_atom": 90}, {"atoms": "Si2–O13", "group": "OH", "length_ang": 1.736, "bond_order": 0.59, "charge": -0.9, "hydrogen_bonds_accepted": 1, "angle_from_the_leaving_atom": 89}], "other_changing_bonds": [{"atoms": "N5–H15", "length_ang": 1.411, "bond_order": 0.33}, {"atoms": "O11–H15", "length_ang": 1.141, "bond_order": 0.51}]}, {"point": "intermediate 5", "what": "an adduct", "molecules": "Si₂H₁₂N₃OF₂⁺ + C₂H₃O₂⁻ + 2 H₂O", "free_energy_at_25_C_kJ_per_mol": {"ωB97M-V": -101.5, "PBE0-D3(BJ)": -97.2, "r²SCAN-D4": -107.7, "LC-ωPBE-D3(BJ)": -105.5, "ωB97M-V in C-PCM": -91.1}, "energy_without_thermal_terms_by_ωB97M-V_kJ_per_mol": -192.8, "centre": "Si2", "centre's_charge": 1.85, "centre's_neighbours": [{"atoms": "Si2–N5", "group": "NH₂(Si), which leaves", "length_ang": 1.97, "bond_order": 0.45, "charge": -0.95, "hydrogen_bonds_accepted": 0}, {"atoms": "Si2–N1", "group": "NH₃", "length_ang": 1.928, "bond_order": 0.48, "charge": -0.76, "hydrogen_bonds_accepted": 0, "angle_from_the_leaving_atom": 91}, {"atoms": "Si2–N3", "group": "NH₃", "length_ang": 1.928, "bond_order": 0.48, "charge": -0.76, "hydrogen_bonds_accepted": 0, "angle_from_the_leaving_atom": 90}, {"atoms": "Si2–F4", "group": "F", "length_ang": 1.688, "bond_order": 0.52, "charge": -0.64, "hydrogen_bonds_accepted": 0, "angle_from_the_leaving_atom": 176}, {"atoms": "Si2–F7", "group": "F", "length_ang": 1.713, "bond_order": 0.49, "charge": -0.63, "hydrogen_bonds_accepted": 0, "angle_from_the_leaving_atom": 86}, {"atoms": "Si2–O13", "group": "OH", "length_ang": 1.707, "bond_order": 0.63, "charge": -0.93, "hydrogen_bonds_accepted": 1, "angle_from_the_leaving_atom": 91}]}, {"point": "saddle 6", "what": "Between the two ends of its descents, Si2–N5 breaks.", "unstable_mode_per_cm": "73i", "that_mode_mostly_changes": ["Si2–N5"], "free_energy_at_25_C_kJ_per_mol": {"ωB97M-V": -78.2, "PBE0-D3(BJ)": -73.2, "r²SCAN-D4": -86.0, "LC-ωPBE-D3(BJ)": -77.4, "ωB97M-V in C-PCM": -66.2}, "energy_without_thermal_terms_by_ωB97M-V_kJ_per_mol": -161.6, "centre": "Si2", "centre's_charge": 1.94, "centre's_neighbours": [{"atoms": "Si2–N5", "group": "NH₂(Si), which leaves", "length_ang": 2.974, "bond_order": 0.07, "charge": -1.02, "hydrogen_bonds_accepted": 0}, {"atoms": "Si2–N1", "group": "NH₃", "length_ang": 1.917, "bond_order": 0.48, "charge": -0.75, "hydrogen_bonds_accepted": 0, "angle_from_the_leaving_atom": 89}, {"atoms": "Si2–N3", "group": "NH₃", "length_ang": 1.901, "bond_order": 0.51, "charge": -0.78, "hydrogen_bonds_accepted": 0, "angle_from_the_leaving_atom": 86}, {"atoms": "Si2–F4", "group": "F", "length_ang": 1.634, "bond_order": 0.58, "charge": -0.6, "hydrogen_bonds_accepted": 0, "angle_from_the_leaving_atom": 173}, {"atoms": "Si2–F7", "group": "F", "length_ang": 1.642, "bond_order": 0.58, "charge": -0.6, "hydrogen_bonds_accepted": 0, "angle_from_the_leaving_atom": 69}, {"atoms": "Si2–O13", "group": "OH", "length_ang": 1.638, "bond_order": 0.76, "charge": -0.91, "hydrogen_bonds_accepted": 1, "angle_from_the_leaving_atom": 76}]}, {"point": "the products' complex", "molecules": "SiH₇N₂OF₂⁺ + C₂H₃O₂⁻ + SiH₅N + 2 H₂O", "free_energy_at_25_C_kJ_per_mol": {"ωB97M-V": -94.9, "PBE0-D3(BJ)": -94.3, "r²SCAN-D4": -106.0, "LC-ωPBE-D3(BJ)": -95.3, "ωB97M-V in C-PCM": -84.4}, "energy_without_thermal_terms_by_ωB97M-V_kJ_per_mol": -175.4, "centre": "Si2", "centre's_charge": 1.96, "centre's_neighbours": [{"atoms": "Si2–N5", "group": "NH₂(Si), which leaves", "length_ang": 3.885, "bond_order": 0, "charge": -1.02, "hydrogen_bonds_accepted": 1}, {"atoms": "Si2–N1", "group": "NH₃", "length_ang": 1.901, "bond_order": 0.5, "charge": -0.77, "hydrogen_bonds_accepted": 0}, {"atoms": "Si2–N3", "group": "NH₃", "length_ang": 1.904, "bond_order": 0.5, "charge": -0.78, "hydrogen_bonds_accepted": 0}, {"atoms": "Si2–F4", "group": "F", "length_ang": 1.632, "bond_order": 0.6, "charge": -0.6, "hydrogen_bonds_accepted": 0}, {"atoms": "Si2–F7", "group": "F", "length_ang": 1.634, "bond_order": 0.59, "charge": -0.6, "hydrogen_bonds_accepted": 0}, {"atoms": "Si2–O13", "group": "OH", "length_ang": 1.628, "bond_order": 0.77, "charge": -0.92, "hydrogen_bonds_accepted": 1}]}], "other_minima": [{"point": "intermediate 6", "what": "an adduct", "molecules": "Si₂C₂H₁₃N₃O₂F₂ + 3 H₂O", "free_energy_at_25_C_kJ_per_mol": {"ωB97M-V": -86.1, "PBE0-D3(BJ)": -77.0, "r²SCAN-D4": -87.8, "LC-ωPBE-D3(BJ)": -87.0, "ωB97M-V in C-PCM": -75.3}, "energy_without_thermal_terms_by_ωB97M-V_kJ_per_mol": -174.1, "centre": "Si2", "centre's_charge": 1.83, "centre's_neighbours": [{"atoms": "Si2–N5", "group": "NH(Si), which leaves", "length_ang": 1.802, "bond_order": 0.63, "charge": -1.18, "hydrogen_bonds_accepted": 1}, {"atoms": "Si2–N1", "group": "NH₃", "length_ang": 1.926, "bond_order": 0.47, "charge": -0.75, "hydrogen_bonds_accepted": 0, "angle_from_the_leaving_atom": 93}, {"atoms": "Si2–N3", "group": "NH₃", "length_ang": 1.942, "bond_order": 0.46, "charge": -0.75, "hydrogen_bonds_accepted": 0, "angle_from_the_leaving_atom": 92}, {"atoms": "Si2–F4", "group": "F", "length_ang": 1.705, "bond_order": 0.49, "charge": -0.64, "hydrogen_bonds_accepted": 0, "angle_from_the_leaving_atom": 92}, {"atoms": "Si2–F7", "group": "F", "length_ang": 1.705, "bond_order": 0.5, "charge": -0.65, "hydrogen_bonds_accepted": 0, "angle_from_the_leaving_atom": 179}, {"atoms": "Si2–O10", "group": "O(C)", "length_ang": 1.824, "bond_order": 0.47, "charge": -0.64, "hydrogen_bonds_accepted": 0, "angle_from_the_leaving_atom": 93}]}], "ways_into_side_wells": [{"from": "intermediate 2", "to": "intermediate 6", "point": "saddle 7", "what": "Between the two ends of its descents, Si2–O10 forms.", "unstable_mode_per_cm": "61i", "that_mode_mostly_changes": ["Si2–O10"], "free_energy_at_25_C_kJ_per_mol": {"ωB97M-V": -43.0, "PBE0-D3(BJ)": -35.9, "r²SCAN-D4": -45.7, "LC-ωPBE-D3(BJ)": -41.3, "ωB97M-V in C-PCM": -32.3}, "energy_without_thermal_terms_by_ωB97M-V_kJ_per_mol": -119.2, "centre": "Si2", "centre's_charge": 1.89, "centre's_neighbours": [{"atoms": "Si2–N5", "group": "NH(Si), which leaves", "length_ang": 1.714, "bond_order": 0.76, "charge": -1.21, "hydrogen_bonds_accepted": 0}, {"atoms": "Si2–N1", "group": "NH₃", "length_ang": 1.876, "bond_order": 0.54, "charge": -0.77, "hydrogen_bonds_accepted": 0, "angle_from_the_leaving_atom": 105}, {"atoms": "Si2–N3", "group": "NH₃", "length_ang": 1.894, "bond_order": 0.51, "charge": -0.76, "hydrogen_bonds_accepted": 0, "angle_from_the_leaving_atom": 105}, {"atoms": "Si2–F4", "group": "F", "length_ang": 1.666, "bond_order": 0.55, "charge": -0.62, "hydrogen_bonds_accepted": 0, "angle_from_the_leaving_atom": 102}, {"atoms": "Si2–F7", "group": "F", "length_ang": 1.669, "bond_order": 0.53, "charge": -0.62, "hydrogen_bonds_accepted": 0, "angle_from_the_leaving_atom": 99}, {"atoms": "Si2–O10", "group": "O(C)", "length_ang": 2.698, "bond_order": 0.09, "charge": -0.7, "hydrogen_bonds_accepted": 0, "angle_from_the_leaving_atom": 176}]}], "net_reaction": {"about": "That bond's reaction with the neutral reagent, between separate molecules in the continuum with no explicit water, each at 1 mol/L but for water, which is pure. Against eight measured equilibria, ωB97M-V's net reactions are 28 kJ/mol (109%) too favourable for the four in which HF replaces a borate's OH, and 6 (47%) off on average for the rest. Against the NBS tables (Wagman et al., J. Phys. Chem. Ref. Data 11, Suppl. 2, 1982), ωB97M-V in SMD hydrates a lone HF 14 kJ/mol (43%) too weakly, and a water 4 kJ/mol (16%) too strongly, which by itself makes the side with HF too high.", "smiles": "F + N[Si](N)(F)N[SiH3] >> N[SiH3] + N[Si](N)(F)F", "free_energy_at_25_C_kJ_per_mol": {"ωB97M-V": -77.1, "PBE0-D3(BJ)": -72.6, "r²SCAN-D4": -81.5, "LC-ωPBE-D3(BJ)": -72.2, "CCSD(T)": -76.4, "ωB97M-V in C-PCM": -78.3}, "energy_without_thermal_terms_by_ωB97M-V_kJ_per_mol": -70.9}, "other_saddles_or_held_points": {"about": "These are the structures' own B3LYP-D4 energies, with no thermal terms, above the reactants' complex. None is on the paths above.", "list": [{"between": ["an adduct", "an adduct"], "is_a_saddle": true, "energy_kJ_per_mol": -31.9, "changing_bonds_ang": ["O–H 1.22", "O–H 1.20"]}, {"between": ["intermediate 5", "an adduct"], "is_a_saddle": true, "energy_kJ_per_mol": -29.3, "changing_bonds_ang": ["N–H 1.40", "O–H 1.09", "O–H 1.14", "O–H 1.38"]}, {"between": ["intermediate 4", "intermediate 2"], "is_a_saddle": true, "energy_kJ_per_mol": -15.9, "changing_bonds_ang": ["Si–O 2.57"]}, {"between": ["intermediate 1", "an adduct"], "is_a_saddle": true, "energy_kJ_per_mol": -15.6, "changing_bonds_ang": ["N–H 1.31", "O–H 1.21"]}, {"between": ["an adduct", "an adduct"], "is_a_saddle": true, "energy_kJ_per_mol": -4.7, "changing_bonds_ang": ["Si–O 2.78"]}]}, "starts_in_the_search": 8355, "series": ["Si–NHSiH₃, with NH₂ or F on the centre, in which what changes is the number of F groups on the centre", "Si(NH₂)₂F–NHSiH₃ with each etchant"], "structures_ang": {"the separate cluster": ["N 1.978 -0.869 -0.623", "Si 0.960 0.347 0.002", "N 0.680 -0.005 1.632", "F 1.819 1.703 -0.305", "N -0.572 0.676 -0.695", "Si -2.114 -0.007 -0.296", "H 1.685 -1.843 -0.571", "H 2.507 -0.700 -1.476", "H 1.382 -0.459 2.212", "H -0.009 0.494 2.191", "H -0.570 1.290 -1.511", "H -3.070 0.368 -1.366", "H -2.635 0.493 1.004", "H -2.042 -1.488 -0.196"], "the reactants' complex": ["N -0.520 -2.252 -1.329", "Si 0.922 -1.518 -0.896", "N 1.446 -1.842 0.807", "F 2.080 -2.297 -1.710", "N 0.944 0.153 -1.067", "Si 0.491 1.154 -2.419", "F -0.458 1.558 2.356", "C -3.553 0.755 -1.121", "C -2.654 0.529 0.062", "O -2.114 1.626 0.540", "O -2.434 -0.597 0.517", "O 1.826 1.847 1.194", "O -0.579 -1.054 2.518", "O 3.590 -0.185 1.579", "H -0.574 -3.236 -1.584", "H -1.405 -1.887 -0.978", "H 2.312 -1.307 1.077", "H 1.645 -2.837 0.966", "H 1.361 0.694 -0.292", "H -0.108 0.281 -3.454", "H 1.679 1.844 -2.986", "H -0.484 2.189 -2.005", "H 0.694 -1.565 1.503", "H -2.921 0.947 -2.004", "H -4.171 -0.131 -1.310", "H -4.182 1.643 -0.967", "H -1.433 1.505 1.319", "H 2.051 2.787 1.134", "H 0.953 1.795 1.680", "H -0.418 -0.081 2.621", "H -1.316 -1.044 1.867", "H 4.289 -0.110 0.911", "H 3.042 0.632 1.471"], "saddle 1": ["N 0.294 0.503 1.684", "Si 0.034 -1.300 1.587", "N -1.509 -1.840 1.948", "F 0.858 -1.678 2.949", "N 0.931 -1.937 0.303", "Si 0.416 -2.812 -1.099", "F -1.387 -0.330 -0.266", "C 1.424 2.037 -3.118", "C 0.765 1.457 -1.900", "O 1.279 1.517 -0.774", "O -0.377 0.865 -2.126", "O -3.534 0.834 0.619", "O -2.015 1.833 2.648", "O 3.375 -0.141 0.187", "H -0.556 1.013 2.029", "H 0.545 0.904 0.754", "H -1.697 -2.397 2.777", "H -2.300 -1.737 1.323", "H 1.893 -1.574 0.255", "H 1.382 -3.908 -1.373", "H 0.354 -1.975 -2.324", "H -0.918 -3.399 -0.842", "H -0.778 0.375 -1.285", "H 0.684 2.554 -3.746", "H 1.841 1.206 -3.711", "H 2.235 2.718 -2.833", "H 1.058 0.741 2.328", "H -3.833 1.476 -0.042", "H -2.740 0.387 0.215", "H -2.652 1.568 1.937", "H -1.945 2.797 2.579", "H 2.770 0.498 -0.240", "H 4.103 -0.254 -0.443"], "intermediate 1": ["N -0.217 0.196 -2.724", "Si 0.052 -1.398 -2.094", "N -1.806 -1.432 -1.430", "F 1.634 -1.451 -2.737", "N 0.647 -1.704 -0.505", "Si 2.303 -1.919 -0.054", "F -0.382 -2.700 -3.017", "C 1.577 0.214 3.633", "C 0.808 0.554 2.389", "O -0.382 0.268 2.244", "O 1.512 1.199 1.487", "O -2.413 0.702 0.494", "O 0.490 2.045 -0.697", "O -1.990 3.256 -0.363", "H -1.163 0.523 -2.916", "H 0.995 1.470 0.638", "H -2.015 -2.317 -0.957", "H -2.032 -0.673 -0.759", "H -0.335 2.570 -0.574", "H 2.325 -2.099 1.421", "H 2.919 -3.125 -0.667", "H 3.170 -0.760 -0.386", "H -3.201 0.483 1.014", "H 2.587 -0.136 3.380", "H 1.682 1.131 4.235", "H 1.042 -0.541 4.222", "H -1.649 0.579 1.110", "H -0.009 -1.713 0.273", "H -2.481 -1.358 -2.197", "H -2.051 3.874 0.381", "H 0.256 1.364 -1.385", "H 0.411 0.514 -3.460", "H -2.284 2.384 0.000"], "saddle 2": ["N 0.054 1.361 -1.441", "Si -1.589 1.482 -0.782", "N -1.566 -0.463 -0.554", "F -2.839 1.260 -1.827", "N -1.868 1.699 0.899", "Si -1.963 3.210 1.745", "F -1.629 3.161 -1.052", "C 2.848 -0.029 2.122", "C 1.755 0.117 1.097", "O 1.766 1.219 0.416", "O 0.891 -0.766 0.933", "O -0.025 -3.487 -1.591", "O 0.980 -3.464 0.975", "O 0.645 -1.163 -2.921", "H 0.337 2.180 -1.982", "H 0.256 0.520 -2.004", "H -1.486 -0.962 -1.446", "H -2.408 -0.820 -0.095", "H 1.047 -2.483 1.081", "H -2.133 2.880 3.184", "H -0.734 4.031 1.601", "H -3.117 4.044 1.324", "H 0.305 -4.279 -2.042", "H 2.695 0.725 2.911", "H 3.825 0.173 1.660", "H 2.838 -1.031 2.568", "H 0.363 -3.530 -0.681", "H -1.936 0.878 1.497", "H -0.746 -0.736 0.016", "H 0.179 -1.206 -3.769", "H 1.891 -3.788 1.033", "H 0.955 1.271 -0.416", "H 0.410 -2.005 -2.460"], "intermediate 2": ["N 0.114 1.272 -1.304", "Si -1.619 1.266 -0.703", "N -1.319 -0.527 -0.066", "F -2.680 0.626 -1.775", "N -1.998 1.824 0.866", "Si -2.372 3.457 1.335", "F -1.856 2.804 -1.372", "C 3.238 -0.456 2.141", "C 1.965 -0.068 1.413", "O 1.938 1.002 0.743", "O 0.969 -0.855 1.517", "O -0.335 -2.920 -1.623", "O 1.086 -3.409 0.650", "O 0.694 -0.855 -3.079", "H 0.355 2.149 -1.776", "H 0.322 0.495 -1.978", "H -1.160 -1.217 -0.813", "H -2.132 -0.872 0.454", "H 1.121 -2.495 1.036", "H -2.577 3.435 2.805", "H -1.270 4.402 1.026", "H -3.609 3.969 0.696", "H -0.566 -3.748 -2.071", "H 3.034 -0.517 3.222", "H 4.048 0.263 1.962", "H 3.555 -1.459 1.814", "H 0.212 -3.177 -0.835", "H -1.986 1.156 1.635", "H -0.492 -0.603 0.574", "H 0.175 -0.788 -3.894", "H 2.012 -3.660 0.512", "H 0.796 1.158 -0.499", "H 0.337 -1.652 -2.613"], "saddle 3": ["N 0.003 0.523 0.963", "Si -1.227 1.355 -0.176", "N -1.701 1.544 -1.994", "F -2.091 -0.078 -0.205", "N -2.321 2.274 0.761", "Si -3.841 1.772 1.423", "F -0.047 2.498 -0.474", "C 4.754 -0.726 0.283", "C 3.243 -0.870 0.322", "O 2.744 -1.896 0.864", "O 2.556 0.070 -0.189", "O -0.634 -2.766 -1.424", "O 0.447 -0.253 -1.922", "O 0.148 -2.401 1.156", "H -2.052 3.239 0.954", "H -0.281 -0.424 1.257", "H -1.646 2.515 -2.319", "H -1.034 0.991 -2.551", "H -0.379 -2.745 -0.466", "H -4.800 1.350 0.369", "H -4.412 2.931 2.151", "H -3.696 0.636 2.369", "H -0.140 -3.509 -1.801", "H 5.081 -0.493 -0.742", "H 5.046 0.126 0.919", "H 5.263 -1.632 0.640", "H 1.274 -0.229 -1.390", "H 0.123 1.087 1.812", "H -2.643 1.195 -2.200", "H 1.127 -2.210 1.056", "H 0.095 -1.166 -1.809", "H 0.958 0.407 0.551", "H 0.082 -3.113 1.810"], "intermediate 3": ["N -1.033 -0.329 1.465", "Si -1.384 0.828 -0.042", "N -1.566 1.833 -1.707", "F -2.622 -0.194 -0.572", "N -2.477 1.914 0.836", "Si -2.077 3.334 1.704", "F -0.025 1.755 0.359", "C 3.967 -1.352 1.133", "C 2.535 -0.909 0.911", "O 1.789 -0.674 1.890", "O 2.161 -0.786 -0.311", "O 1.944 -3.100 -1.773", "O -0.212 -0.258 -0.988", "O -0.761 -2.692 -1.852", "H -3.464 1.670 0.810", "H -1.436 -1.261 1.334", "H -2.552 2.006 -1.921", "H -1.116 2.750 -1.638", "H 2.413 -3.021 -2.617", "H -1.146 3.095 2.844", "H -3.330 3.910 2.264", "H -1.437 4.389 0.867", "H 2.145 -2.263 -1.286", "H 4.646 -0.565 0.766", "H 4.173 -1.540 2.195", "H 4.172 -2.259 0.544", "H 0.757 -0.415 -0.646", "H -1.442 0.050 2.322", "H -1.156 1.362 -2.519", "H -1.106 -2.736 -2.756", "H -0.545 -1.142 -1.327", "H -0.013 -0.458 1.634", "H 0.196 -2.940 -1.923"], "saddle 4": ["N -0.197 0.116 1.246", "Si -0.911 0.928 -0.381", "N -1.464 1.681 -2.100", "F -1.889 -0.442 -0.664", "N -2.250 1.725 0.483", "Si -3.807 1.095 0.798", "F 0.136 2.243 -0.179", "C 4.829 0.024 0.188", "C 3.415 -0.364 -0.173", "O 2.730 0.548 -0.783", "O 2.964 -1.488 0.123", "O 0.669 -2.595 -0.888", "O 0.409 0.084 -1.283", "O -1.006 -2.771 1.379", "H -2.058 2.654 0.851", "H -0.530 -0.852 1.370", "H -1.667 2.681 -2.014", "H -0.758 1.574 -2.833", "H 0.082 -2.742 -0.115", "H -4.596 0.787 -0.430", "H -4.577 2.112 1.569", "H -3.805 -0.159 1.606", "H 1.511 -2.254 -0.499", "H 4.796 0.825 0.945", "H 5.386 -0.832 0.588", "H 5.344 0.432 -0.695", "H 1.569 0.300 -1.016", "H -0.491 0.642 2.072", "H -2.321 1.237 -2.444", "H -0.735 -3.379 2.084", "H 0.331 -0.902 -1.273", "H 0.826 0.077 1.260", "H -1.936 -2.987 1.207"], "intermediate 4": ["N 2.089 -1.910 0.940", "Si 1.320 -1.087 -0.653", "N 0.704 -0.348 -2.336", "F 1.795 -2.495 -1.521", "N 0.853 0.429 0.271", "Si 1.886 1.828 0.304", "F 2.872 -0.419 -1.005", "C -3.607 2.107 -0.953", "C -2.210 1.570 -1.076", "O -1.658 1.354 -2.155", "O -1.620 1.351 0.081", "O 0.362 -1.294 3.305", "O -0.239 -1.793 -0.333", "O -1.871 -1.170 1.691", "H -0.644 0.981 -0.001", "H 1.541 -1.722 1.797", "H -0.113 0.277 -2.234", "H 1.436 0.186 -2.813", "H 0.550 0.192 1.220", "H 1.196 2.884 1.095", "H 3.216 1.623 0.936", "H 2.081 2.343 -1.072", "H 0.540 -0.425 3.695", "H -3.587 3.051 -0.387", "H -4.221 1.395 -0.380", "H -4.048 2.272 -1.943", "H -0.488 -1.185 2.813", "H 3.042 -1.577 1.114", "H 0.426 -1.095 -2.978", "H -2.125 -0.257 1.477", "H -0.323 -2.701 -0.655", "H 2.150 -2.928 0.841", "H -1.302 -1.434 0.916"], "saddle 5": ["N 2.903 -1.472 1.331", "Si 1.587 -0.996 -0.054", "N 0.489 -0.572 -1.578", "F 2.227 -2.297 -0.967", "N 0.943 0.421 0.962", "Si 1.895 1.890 1.140", "F 2.774 0.043 -0.731", "C -3.149 2.351 -0.649", "C -1.728 1.863 -0.566", "O -0.909 2.027 -1.479", "O -1.430 1.235 0.542", "O -2.215 -1.921 -1.832", "O 0.412 -2.039 0.684", "O -2.225 -1.475 0.890", "H -0.352 0.872 0.630", "H 2.564 -1.314 2.284", "H 0.189 0.414 -1.612", "H 1.009 -0.749 -2.441", "H 0.681 0.069 1.889", "H 1.223 2.720 2.175", "H 3.284 1.639 1.597", "H 1.914 2.649 -0.128", "H -2.350 -1.765 -0.865", "H -3.825 1.481 -0.625", "H -3.315 2.921 -1.571", "H -3.382 2.971 0.229", "H -2.770 -1.258 -2.271", "H 3.781 -0.952 1.237", "H -0.378 -1.130 -1.636", "H -2.215 -0.499 0.881", "H 0.481 -2.956 0.384", "H 3.145 -2.465 1.271", "H -1.258 -1.703 0.881"], "intermediate 5": ["N 2.199 -1.684 0.153", "Si 1.080 -0.752 -1.110", "N 0.050 0.220 -2.420", "F 1.379 -1.974 -2.236", "N 0.861 0.740 0.157", "Si 2.085 2.055 0.196", "F 2.474 0.077 -1.662", "C -3.939 1.850 -0.022", "C -2.636 1.117 -0.284", "O -2.586 -0.134 -0.106", "O -1.641 1.807 -0.674", "O 0.976 -0.755 2.712", "O -0.312 -1.514 -0.480", "O -0.514 -2.873 1.848", "H -0.076 1.165 -0.033", "H 2.036 -1.413 1.136", "H -0.634 0.867 -1.984", "H 0.638 0.771 -3.052", "H 0.768 0.343 1.107", "H 2.078 2.753 -1.102", "H 1.662 2.991 1.265", "H 3.401 1.483 0.538", "H 1.349 -0.796 3.604", "H -3.780 2.595 0.774", "H -4.743 1.165 0.274", "H -4.238 2.402 -0.927", "H 0.393 -1.548 2.614", "H 3.195 -1.551 -0.043", "H -0.486 -0.429 -3.002", "H -1.458 -2.893 2.068", "H -0.465 -2.435 0.956", "H 2.021 -2.691 0.102", "H -1.132 -0.960 -0.364"], "saddle 6": ["N 2.917 -1.534 -0.079", "Si 1.720 -0.829 -1.399", "N 0.596 0.053 -2.653", "F 2.072 -2.042 -2.436", "N 1.346 1.569 0.319", "Si 0.963 1.225 1.969", "F 2.866 0.305 -1.708", "C -3.232 1.794 -0.052", "C -2.042 1.114 -0.696", "O -1.893 -0.136 -0.481", "O -1.232 1.794 -1.381", "O -2.783 -1.405 1.732", "O 0.465 -1.242 -0.431", "O -0.226 -2.627 1.904", "H 2.213 2.065 0.119", "H 3.877 -1.637 -0.425", "H -0.025 0.774 -2.209", "H 1.123 0.513 -3.401", "H 0.592 1.943 -0.261", "H 1.090 2.389 2.892", "H -0.431 0.737 2.029", "H 1.890 0.177 2.473", "H -2.903 -0.743 2.428", "H -3.002 1.945 1.016", "H -4.125 1.155 -0.109", "H -3.433 2.772 -0.509", "H -2.530 -0.883 0.925", "H 2.615 -2.456 0.256", "H -0.039 -0.612 -3.109", "H -1.134 -2.252 1.943", "H 0.154 -2.196 1.110", "H 2.967 -0.931 0.750", "H -0.435 -0.799 -0.525"], "the products' complex": ["N 2.484 -1.596 -0.306", "Si 1.014 -1.366 -1.488", "N -0.346 -1.100 -2.794", "F 1.414 -2.765 -2.227", "N 2.237 0.643 1.604", "Si 1.508 2.073 0.932", "F 1.743 -0.014 -2.045", "C -3.232 2.134 -0.337", "C -2.380 1.007 -0.882", "O -2.205 -0.009 -0.126", "O -1.858 1.120 -2.021", "O -1.678 0.395 2.582", "O -0.023 -1.351 -0.234", "O 0.256 -1.683 2.484", "H 1.651 0.087 2.231", "H 2.519 -0.794 0.368", "H -0.926 -0.251 -2.571", "H 0.034 -0.976 -3.739", "H 3.145 0.780 2.053", "H 1.086 3.085 1.942", "H 2.513 2.706 0.043", "H 0.315 1.679 0.155", "H -1.005 -0.311 2.683", "H -2.611 2.724 0.359", "H -4.085 1.739 0.234", "H -3.584 2.798 -1.138", "H -1.947 0.312 1.640", "H 3.387 -1.637 -0.789", "H -0.994 -1.894 -2.844", "H -0.109 -2.538 2.756", "H 0.188 -1.672 1.500", "H 2.411 -2.453 0.254", "H -0.922 -0.870 -0.279"], "intermediate 6": ["N -0.185 1.318 -1.980", "Si -0.711 1.598 -0.148", "N -1.168 2.030 1.690", "F -2.187 2.250 -0.697", "N -1.419 -0.053 -0.006", "Si -3.043 -0.455 -0.429", "F -0.014 3.150 -0.258", "C 2.829 -0.152 1.163", "C 1.366 0.189 1.248", "O 0.949 1.041 0.363", "O 0.624 -0.340 2.093", "O 0.228 -2.133 -1.111", "O 0.734 -3.106 1.497", "O 2.099 -0.586 -2.328", "H -0.921 0.848 -2.515", "H 0.665 0.736 -2.080", "H -0.821 1.308 2.332", "H -2.183 2.085 1.819", "H 0.739 -2.203 1.881", "H -3.279 -0.207 -1.875", "H -3.244 -1.906 -0.168", "H -4.104 0.268 0.329", "H -0.363 -1.388 -0.832", "H 2.938 -0.967 0.428", "H 3.202 -0.507 2.132", "H 3.417 0.704 0.806", "H 0.477 -2.558 -0.260", "H -1.103 -0.535 0.839", "H -0.778 2.926 1.997", "H 2.146 -0.869 -3.253", "H 1.621 -3.453 1.672", "H 0.002 2.204 -2.456", "H 1.489 -1.236 -1.893"], "saddle 7": ["N 0.227 -1.447 0.682", "Si 1.181 -0.801 -0.798", "N 2.214 0.566 -1.606", "F 2.576 -1.253 -0.007", "N 1.048 -2.028 -1.989", "Si -0.174 -2.209 -3.198", "F -0.160 0.104 -1.207", "C 0.031 3.054 0.152", "C 0.401 1.968 1.143", "O 1.418 1.250 0.938", "O -0.353 1.825 2.160", "O 0.227 -0.424 3.500", "O -2.966 1.355 1.606", "O -2.647 -1.149 0.510", "H 0.445 -2.439 0.823", "H 0.447 -0.985 1.581", "H 3.155 0.254 -1.864", "H 1.770 0.957 -2.443", "H -3.097 -1.786 1.084", "H -1.531 -2.374 -2.614", "H -0.233 -1.043 -4.118", "H 0.154 -3.423 -3.987", "H 0.043 0.457 3.069", "H 0.046 4.031 0.661", "H 0.717 3.078 -0.704", "H -0.997 2.888 -0.204", "H -2.036 1.602 1.847", "H 1.086 -0.315 3.933", "H 2.306 1.324 -0.914", "H -3.451 1.353 2.445", "H 1.770 -2.747 -1.978", "H -0.804 -1.374 0.567", "H -2.811 -0.268 0.931"]}, "run_times": ["search by a learned potential (OrbMol-v2) plus a model of solvation (33 atoms): 1,106 s on 32 vCPUs (AMD EPYC).", "convergence of saddles, with the descents to their ends, by B3LYP-D4 in C-PCM water, in PySCF, 12 runs (33 atoms): 369 to 1,243 s each on 16 vCPUs (AMD EPYC, Intel Xeon).", "relaxation of the lowest candidates by B3LYP-D4 in C-PCM water, in PySCF, 8 runs (33 atoms): 459 to 785 s each on 16 vCPUs (AMD EPYC, Intel Xeon).", "vibrations by B3LYP-D4 in C-PCM water, in PySCF, 15 runs (33 atoms): 722 to 1,181 s each on 32 vCPUs (AMD EPYC, Intel Xeon).", "def2-TZVPD single points in PySCF, in four functionals in SMD water, and in ωB97M-V also in C-PCM and a vacuum, 19 runs (33 atoms): 752 to 1,616 s each on 8 vCPUs (AMD EPYC, Intel Xeon).", "search by a learned potential (OrbMol-v2) plus a model of solvation, 3 runs (14 to 19 atoms): 185 to 799 s each on 16 vCPUs (AMD EPYC).", "relaxation of the lowest candidates by B3LYP-D4 in C-PCM water, in PySCF, 6 runs (2 to 19 atoms): 12 to 205 s each on 4 vCPUs (AMD EPYC, Intel Xeon).", "vibrations by B3LYP-D4 in C-PCM water, in PySCF, 3 runs (14 to 19 atoms): 147 to 224 s each on 16 vCPUs (AMD EPYC).", "def2-TZVPD single points in PySCF, in four functionals in SMD water, and in ωB97M-V also in C-PCM and a vacuum, 6 runs (2 to 19 atoms): 11 to 358 s each on 4 vCPUs (AMD EPYC).", "search by a learned potential (OrbMol-v2) plus a model of solvation, 3 runs (2 to 9 atoms): 11 to 204 s each on 4 vCPUs (AMD EPYC).", "vibrations by B3LYP-D4 in C-PCM water, in PySCF, 3 runs (2 to 9 atoms): 7 to 103 s each on 4 vCPUs (AMD EPYC)."]}